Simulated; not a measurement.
{"series": "dissociative adsorption, as the site changes (reaction: GeH₄(g) → GeH₃* + H*; crystal: Si; face: (001)-2×1; cover of the other sites: none; site's atoms: Si and Ge)", "what_changes": "the site", "about": "These values are gathered from the members' own records, and the series may have further members that aren't given here. A pair of members is compared in the methods that have both. The methods disagree on it if two put it in opposite orders, each by more than any stated margin, and it's otherwise too close to tell if one is within that margin. Signs are counted likewise. A percentage is null where the mean size is within the margin. Agreement between methods doesn't show that they're right.", "quantities": [{"quantity": "the barrier from the lowest earlier minimum on the surface to the saddle, in eV", "methods_and_checks": ["Plane-wave PAW DFT on slabs in the DFT code, with no zero-point terms. A learned potential proposed the structures, r²SCAN+rVV10 converged them, and any other method is a single point on those. This sort of step missed our check against measurements. Against 3 measured activation energies of hydrides' and HCl's sticking on Si(001) and Ge(001), with zero-point terms added and the lowest of our mechanisms for each, r²SCAN+rVV10 was off by 0.33 eV on average (98% of their mean size), and too low in each. On the same structures the error was 0.26 eV (77%) in HSE06-D3(BJ), 0.21 eV (62%) in rev-vdW-DF2, 0.19 eV (57%) in RPBE. An apparent activation energy of sticking is only a rough measure of the saddle's energy from the gas. RPBE has no dispersion term, so can put a state that dispersion binds, as it does a large adsorbed molecule, far too high. The methods' agreement is therefore also counted without it."], "members": [{"member": "at neighbouring atoms of two dimers in one row (bare Si and bare Ge)", "note": "Its own record lists a doubt.", "r²SCAN+rVV10": 0.52, "HSE06-D3(BJ)": 0.62, "rev-vdW-DF2": 0.49, "RPBE": 0.38}, {"member": "at the two atoms of one dimer (bare Si and bare Ge)", "r²SCAN+rVV10": 0.45, "HSE06-D3(BJ)": 0.53, "rev-vdW-DF2": 0.49, "RPBE": 0.33}], "agreement": {"margin": 0.03, "all methods but RPBE": {"on_each_member's_sign": {"agree": 2, "disagree": 0}, "on_each_pair's_order": {"agree": 0, "disagree": 0, "too_close_to_tell": 1}}, "all methods": {"on_each_member's_sign": {"agree": 2, "disagree": 0}, "on_each_pair's_order": {"agree": 0, "disagree": 0, "too_close_to_tell": 1}}, "HSE06-D3(BJ) against r²SCAN+rVV10": {"on_each_member's_sign": {"agree": 2, "disagree": 0}, "on_each_pair's_order": {"agree": 1, "disagree": 0}, "mean_difference": 0.09, "mean_absolute_difference_as_percent_of_the_mean_size": 18.6, "mean_absolute_difference_in_changes_between_members_as_percent_of_their_mean_size": 28.6}, "rev-vdW-DF2 against r²SCAN+rVV10": {"on_each_member's_sign": {"agree": 2, "disagree": 0}, "on_each_pair's_order": {"agree": 0, "disagree": 0, "too_close_to_tell": 1}, "mean_difference": 0.005, "mean_absolute_difference_as_percent_of_the_mean_size": 7.2, "mean_absolute_difference_in_changes_between_members_as_percent_of_their_mean_size": 100.0}, "RPBE against r²SCAN+rVV10": {"on_each_member's_sign": {"agree": 2, "disagree": 0}, "on_each_pair's_order": {"agree": 1, "disagree": 0}, "mean_difference": -0.13, "mean_absolute_difference_as_percent_of_the_mean_size": 26.8, "mean_absolute_difference_in_changes_between_members_as_percent_of_their_mean_size": 28.6}}}, {"quantity": "the largest rise on the whole way from the reactants to the products, any desorption included, in eV", "methods_and_checks": ["Plane-wave PAW DFT on slabs in the DFT code, with no zero-point terms. A learned potential proposed the structures, r²SCAN+rVV10 converged them, and any other method is a single point on those. This sort of step missed our check against measurements. Against 3 measured activation energies of hydrides' and HCl's sticking on Si(001) and Ge(001), with zero-point terms added and the lowest of our mechanisms for each, r²SCAN+rVV10 was off by 0.33 eV on average (98% of their mean size), and too low in each. On the same structures the error was 0.26 eV (77%) in HSE06-D3(BJ), 0.21 eV (62%) in rev-vdW-DF2, 0.19 eV (57%) in RPBE. An apparent activation energy of sticking is only a rough measure of the saddle's energy from the gas. RPBE has no dispersion term, so can put a state that dispersion binds, as it does a large adsorbed molecule, far too high. The methods' agreement is therefore also counted without it."], "members": [{"member": "at neighbouring atoms of two dimers in one row (bare Si and bare Ge)", "note": "Its own record lists a doubt.", "r²SCAN+rVV10": 0.52, "HSE06-D3(BJ)": 0.62, "rev-vdW-DF2": 0.49, "RPBE": 0.51}, {"member": "at the two atoms of one dimer (bare Si and bare Ge)", "r²SCAN+rVV10": 0.45, "HSE06-D3(BJ)": 0.53, "rev-vdW-DF2": 0.49, "RPBE": 0.39}], "agreement": {"margin": 0.03, "all methods but RPBE": {"on_each_member's_sign": {"agree": 2, "disagree": 0}, "on_each_pair's_order": {"agree": 0, "disagree": 0, "too_close_to_tell": 1}}, "all methods": {"on_each_member's_sign": {"agree": 2, "disagree": 0}, "on_each_pair's_order": {"agree": 0, "disagree": 0, "too_close_to_tell": 1}}, "HSE06-D3(BJ) against r²SCAN+rVV10": {"on_each_member's_sign": {"agree": 2, "disagree": 0}, "on_each_pair's_order": {"agree": 1, "disagree": 0}, "mean_difference": 0.09, "mean_absolute_difference_as_percent_of_the_mean_size": 18.6, "mean_absolute_difference_in_changes_between_members_as_percent_of_their_mean_size": 28.6}, "rev-vdW-DF2 against r²SCAN+rVV10": {"on_each_member's_sign": {"agree": 2, "disagree": 0}, "on_each_pair's_order": {"agree": 0, "disagree": 0, "too_close_to_tell": 1}, "mean_difference": 0.005, "mean_absolute_difference_as_percent_of_the_mean_size": 7.2, "mean_absolute_difference_in_changes_between_members_as_percent_of_their_mean_size": 100.0}, "RPBE against r²SCAN+rVV10": {"on_each_member's_sign": {"agree": 2, "disagree": 0}, "on_each_pair's_order": {"agree": 1, "disagree": 0}, "mean_difference": -0.035, "mean_absolute_difference_as_percent_of_the_mean_size": 7.2, "mean_absolute_difference_in_changes_between_members_as_percent_of_their_mean_size": 71.4}}}, {"quantity": "the saddle's energy from the gas, in eV", "methods_and_checks": ["Plane-wave PAW DFT on slabs in the DFT code, with no zero-point terms. A learned potential proposed the structures, r²SCAN+rVV10 converged them, and any other method is a single point on those. This sort of step missed our check against measurements. Against 3 measured activation energies of hydrides' and HCl's sticking on Si(001) and Ge(001), with zero-point terms added and the lowest of our mechanisms for each, r²SCAN+rVV10 was off by 0.33 eV on average (98% of their mean size), and too low in each. On the same structures the error was 0.26 eV (77%) in HSE06-D3(BJ), 0.21 eV (62%) in rev-vdW-DF2, 0.19 eV (57%) in RPBE. An apparent activation energy of sticking is only a rough measure of the saddle's energy from the gas. RPBE has no dispersion term, so can put a state that dispersion binds, as it does a large adsorbed molecule, far too high. The methods' agreement is therefore also counted without it."], "members": [{"member": "at neighbouring atoms of two dimers in one row (bare Si and bare Ge)", "note": "Its own record lists a doubt.", "r²SCAN+rVV10": 0.06, "HSE06-D3(BJ)": 0.04, "rev-vdW-DF2": 0.09, "RPBE": 0.51}, {"member": "at the two atoms of one dimer (bare Si and bare Ge)", "r²SCAN+rVV10": -0.09, "HSE06-D3(BJ)": -0.12, "rev-vdW-DF2": 0.02, "RPBE": 0.39}], "agreement": {"margin": 0.03, "all methods but RPBE": {"on_each_member's_sign": {"agree": 1, "disagree": 0, "too_close_to_tell": 1}, "on_each_pair's_order": {"agree": 1, "disagree": 0}}, "all methods": {"on_each_member's_sign": {"agree": 1, "disagree": 1}, "on_each_pair's_order": {"agree": 1, "disagree": 0}}, "HSE06-D3(BJ) against r²SCAN+rVV10": {"on_each_member's_sign": {"agree": 2, "disagree": 0}, "on_each_pair's_order": {"agree": 1, "disagree": 0}, "mean_difference": -0.025, "mean_absolute_difference_as_percent_of_the_mean_size": 33.3, "mean_absolute_difference_in_changes_between_members_as_percent_of_their_mean_size": 6.7}, "rev-vdW-DF2 against r²SCAN+rVV10": {"on_each_member's_sign": {"agree": 1, "disagree": 0, "too_close_to_tell": 1}, "on_each_pair's_order": {"agree": 1, "disagree": 0}, "mean_difference": 0.07, "mean_absolute_difference_as_percent_of_the_mean_size": 93.3, "mean_absolute_difference_in_changes_between_members_as_percent_of_their_mean_size": 53.3}, "RPBE against r²SCAN+rVV10": {"on_each_member's_sign": {"agree": 1, "disagree": 1}, "on_each_pair's_order": {"agree": 1, "disagree": 0}, "mean_difference": 0.465, "mean_absolute_difference_as_percent_of_the_mean_size": 620.0, "mean_absolute_difference_in_changes_between_members_as_percent_of_their_mean_size": 20.0}}}, {"quantity": "the adsorption energy, in eV", "methods_and_checks": ["Plane-wave PAW DFT on slabs in the DFT code, with no zero-point terms. A learned potential proposed the structures, r²SCAN+rVV10 converged them, and any other method is a single point on those. This sort of step missed our check against measurements. Against 3 measured activation energies of hydrides' and HCl's sticking on Si(001) and Ge(001), with zero-point terms added and the lowest of our mechanisms for each, r²SCAN+rVV10 was off by 0.33 eV on average (98% of their mean size), and too low in each. On the same structures the error was 0.26 eV (77%) in HSE06-D3(BJ), 0.21 eV (62%) in rev-vdW-DF2, 0.19 eV (57%) in RPBE. An apparent activation energy of sticking is only a rough measure of the saddle's energy from the gas. RPBE has no dispersion term, so can put a state that dispersion binds, as it does a large adsorbed molecule, far too high. The methods' agreement is therefore also counted without it."], "members": [{"member": "at neighbouring atoms of two dimers in one row (bare Si and bare Ge)", "note": "Its own record lists a doubt.", "r²SCAN+rVV10": -0.46, "HSE06-D3(BJ)": -0.59, "rev-vdW-DF2": -0.4, "RPBE": 0.13}, {"member": "at the two atoms of one dimer (bare Si and bare Ge)", "r²SCAN+rVV10": -0.53, "HSE06-D3(BJ)": -0.65, "rev-vdW-DF2": -0.47, "RPBE": 0.06}], "agreement": {"margin": 0.03, "all methods but RPBE": {"on_each_member's_sign": {"agree": 2, "disagree": 0}, "on_each_pair's_order": {"agree": 1, "disagree": 0}}, "all methods": {"on_each_member's_sign": {"agree": 0, "disagree": 2}, "on_each_pair's_order": {"agree": 1, "disagree": 0}}, "HSE06-D3(BJ) against r²SCAN+rVV10": {"on_each_member's_sign": {"agree": 2, "disagree": 0}, "on_each_pair's_order": {"agree": 1, "disagree": 0}, "mean_difference": -0.125, "mean_absolute_difference_as_percent_of_the_mean_size": 25.3, "mean_absolute_difference_in_changes_between_members_as_percent_of_their_mean_size": 14.3}, "rev-vdW-DF2 against r²SCAN+rVV10": {"on_each_member's_sign": {"agree": 2, "disagree": 0}, "on_each_pair's_order": {"agree": 1, "disagree": 0}, "mean_difference": 0.06, "mean_absolute_difference_as_percent_of_the_mean_size": 12.1, "mean_absolute_difference_in_changes_between_members_as_percent_of_their_mean_size": 0.0}, "RPBE against r²SCAN+rVV10": {"on_each_member's_sign": {"agree": 0, "disagree": 2}, "on_each_pair's_order": {"agree": 1, "disagree": 0}, "mean_difference": 0.59, "mean_absolute_difference_as_percent_of_the_mean_size": 119.2, "mean_absolute_difference_in_changes_between_members_as_percent_of_their_mean_size": 0.0}}}, {"quantity": "the reaction energy, in eV", "methods_and_checks": ["Plane-wave PAW DFT on slabs in the DFT code, with no zero-point terms. A learned potential proposed the structures, r²SCAN+rVV10 converged them, and any other method is a single point on those. This sort of step missed our check against measurements. Against 3 measured activation energies of hydrides' and HCl's sticking on Si(001) and Ge(001), with zero-point terms added and the lowest of our mechanisms for each, r²SCAN+rVV10 was off by 0.33 eV on average (98% of their mean size), and too low in each. On the same structures the error was 0.26 eV (77%) in HSE06-D3(BJ), 0.21 eV (62%) in rev-vdW-DF2, 0.19 eV (57%) in RPBE. An apparent activation energy of sticking is only a rough measure of the saddle's energy from the gas. RPBE has no dispersion term, so can put a state that dispersion binds, as it does a large adsorbed molecule, far too high. The methods' agreement is therefore also counted without it."], "members": [{"member": "at neighbouring atoms of two dimers in one row (bare Si and bare Ge)", "note": "Its own record lists a doubt.", "r²SCAN+rVV10": -1.95, "HSE06-D3(BJ)": -1.96, "rev-vdW-DF2": -1.49, "RPBE": -1.11}, {"member": "at the two atoms of one dimer (bare Si and bare Ge)", "r²SCAN+rVV10": -2.1, "HSE06-D3(BJ)": -2.15, "rev-vdW-DF2": -1.81, "RPBE": -1.43}], "agreement": {"margin": 0.03, "all methods but RPBE": {"on_each_member's_sign": {"agree": 2, "disagree": 0}, "on_each_pair's_order": {"agree": 1, "disagree": 0}}, "all methods": {"on_each_member's_sign": {"agree": 2, "disagree": 0}, "on_each_pair's_order": {"agree": 1, "disagree": 0}}, "HSE06-D3(BJ) against r²SCAN+rVV10": {"on_each_member's_sign": {"agree": 2, "disagree": 0}, "on_each_pair's_order": {"agree": 1, "disagree": 0}, "mean_difference": -0.03, "mean_absolute_difference_as_percent_of_the_mean_size": 1.5, "mean_absolute_difference_in_changes_between_members_as_percent_of_their_mean_size": 26.7}, "rev-vdW-DF2 against r²SCAN+rVV10": {"on_each_member's_sign": {"agree": 2, "disagree": 0}, "on_each_pair's_order": {"agree": 1, "disagree": 0}, "mean_difference": 0.375, "mean_absolute_difference_as_percent_of_the_mean_size": 18.5, "mean_absolute_difference_in_changes_between_members_as_percent_of_their_mean_size": 113.3}, "RPBE against r²SCAN+rVV10": {"on_each_member's_sign": {"agree": 2, "disagree": 0}, "on_each_pair's_order": {"agree": 1, "disagree": 0}, "mean_difference": 0.755, "mean_absolute_difference_as_percent_of_the_mean_size": 37.3, "mean_absolute_difference_in_changes_between_members_as_percent_of_their_mean_size": 113.3}}}]}